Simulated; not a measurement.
{"formula": "LaPd2", "space_group": "Cmcm", "property": "Bader charges", "method": {"name": "r²SCAN, with Bader's analysis of the density", "program": "our DFT code", "known_error": "In our tests on over 100 crystals, our DFT code's and VASP's mean charges of an element differed by 0.01 e in the median, and by about 0.3 e at most, in perchlorates, where our DFT code's match a calculation with all the electrons."}, "notes": ["Sites are numbered by element in the order of the structure's list, and are given only where an element's atoms differ by 0.05 e or more.", "A Bader charge is not an oxidation state: in a salt it's usually smaller, and in an alloy it also counts how the atoms share the space.", "Our own script averages the atoms' charges, and gives any maximum of the density on a bond between two like atoms of a non-metal or metalloid to those atoms.", "Electrons between the atoms, as in an electride, count as an atom's unless the density has a maximum there."], "caution": "The crystal's structure or ground state is in some doubt; see the notes after the results.", "values": {"mean_charges_e": {"La": 1.5, "Pd": -0.75}, "charges_of_unlike_sites_e": {"Pd1": -0.64, "Pd2": -0.86}, "mean_basin_volumes_Å3": {"La": 21.0, "Pd": 21.3}}, "structure": {"cell": {"a": 4.317, "b": 10.148, "c": 5.811}, "sites": [["La", "4c", 0, 0.322, 0.25], ["Pd", "4a", 0, 0, 0], ["Pd", "4c", 0, 0.6093, 0.25]], "relaxed_in": "r²SCAN", "starting_structure": "a calculated one from the Alexandria database"}, "ground_state": {"method": "r²SCAN", "program": "our DFT code", "energy_above_hull_meV_per_atom": 22, "magnetic_order": "none"}, "notes_on_the_results": {"notes": ["The remaining notes are on the crystal's structure and ground state.", "Learned potentials relaxed some other structures of this formula and put them higher, and DFT didn't calculate them, so one may still be lower."]}, "run_times": {"this_property": ["Our DFT code, r²SCAN single point with Bader charges (6 atoms, 672 k-points): 26 s on 4 vCPUs (AMD EPYC)."]}}